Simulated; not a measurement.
{"formula": "Rh4SnSi3", "space_group": "Pm", "property": "optical response and colour of a metal", "method": {"name": "r²SCAN", "program": "dft", "known_error": "In our tests on 21 metals, its reflectance near 633 nm missed the measured one by 4 percentage points in the median, but by 19 to 28 in copper, TiN and AuAl₂, and in an earlier test by 38 in VN."}, "notes": ["The spectrum is that of independent particles, without local fields or spin–orbit coupling. The free electrons' damping isn't calculated, but taken as 0.1 eV. The transitions between bands are smeared by 0.1 eV, and their lifetimes, which would smooth peaks and dips, are left out.", "A reflectance is a flat surface's at normal incidence, and the colour is that of its mirror reflection in daylight. They and ε are means over polarisations. The film is free-standing and has that mean ε, and the sunlight is AM1.5G. The sphere is far smaller than the wavelength, and a value for a range is a mean over photon energy.", "The lowest plasmon is taken as the first energy at which ε₁ rises through zero with an ε₂ under 2, or under 5 if that zero is sharp. The strongest peak of energy loss can lie far higher. Over 8 eV ε₁ often grazes zero, so the plasmon can be many eV wide, and another zero could have counted. Its energy hasn't been tested against measurement."], "values": {"unscreened_plasma_energy_of_free_electrons_eV": 3.46, "least_unscreened_plasma_energy_over_polarisations_eV": 1.7, "polarisation_of_plasmon_and_onset": "in the direction in which the crystal conducts best", "lowest_plasmon_eV": 20.03, "interband_onset_eV": null, "reflectance_percent": {"450 nm": 48, "550 nm": 48, "633 nm": 47, "650 nm": 46}, "permittivity_at_633_nm": {"ε1": 16, "ε2": 18}, "interband_ε2": {"0.5 eV": 23, "0.75 eV": 11, "1 eV": 7.7, "1.25 eV": 9.5, "1.5 eV": 10, "2 eV": 18, "3 eV": 16, "5 eV": 11}, "colour_CIELAB": {"L*": 75, "a*": -2, "b*": 0, "C*": 2}, "sunlight_absorbed_by_an_opaque_piece_percent": 52, "daylight_through_a_10_nm_film_percent": 22, "width_of_hyperbolic_range_eV": 0.26, "absorption_of_a_small_sphere_in_water_um2_per_um3": {"400 to 700 nm": 10, "700 to 1350 nm": 5.1}, "mean_interband_ε2_from_800_to_2500_nm": 11}, "structure": {"cell": {"a": 5.646, "b": 3.247, "c": 6.543, "beta": 91.1}, "sites": [["Rh", "1a", 0, 0, 0], ["Rh", "1a", 0.4891, 0, 0.0714], ["Rh", "1b", 0.0005, 0.5, 0.6289], ["Rh", "1b", 0.4766, 0.5, 0.5096], ["Sn", "1a", 0.8095, 0, 0.363], ["Si", "1a", 0.3047, 0, 0.7345], ["Si", "1b", 0.1999, 0.5, 0.2214], ["Si", "1b", 0.6803, 0.5, 0.8594]], "relaxed_in": "r²SCAN", "starting_structure": "a calculated one from the Open Quantum Materials Database"}, "ground_state": {"method": "r²SCAN", "program": "dft", "energy_above_hull_meV_per_atom": 95, "magnetic_order": "none"}, "notes_on_the_results": {"notes": ["The free electrons' plasma energy is 3.46 eV (5.1 along b, 2.7 at 13° from c and 1.7 at 12° from a). The plasmon is given for light polarised in the direction in which the crystal conducts best. That polarisation's ε₁ first rises through zero at 1.30 eV, but with an ε₂ of 9.2 that is too damped to count as a plasmon. The lowest zero that is sharp, or has little loss, is the plasmon at 20.03 eV.", "Up to 8 eV, the mean ε₂ of the transitions between bands has a local peak of 20 at 2.3 eV. For light polarised in the direction in which the crystal conducts best, the ε₂ of the transitions between bands is already over 1 at 0.3 eV, the lowest energy that is looked at, so no onset is given. A clear window, in which it stays under 1 just above the plasmon, is looked for only where the plasmon lies under 5 eV.", "At 633 nm, by axis, ε is 8.4 + 14i along b, 19 + 15i nearly perpendicular to the bc plane and 20 + 25i at 8° from c. Depending on the polarisation, the reflectance runs from 42 to 53%, a contrast of 11 points.", "Between 0.5 and 5 eV, a small sphere of it in water absorbs with its most prominent peak at 1.20 eV, where its cross-section for each volume is 6.5 μm² per μm³ and ε is −2.8 + 8.8i for the polarisation that absorbs most. By 5 eV that cross-section has risen further, to 35. The sphere's plasmon needs ε₁ near −3.5 and a small ε₂.", "From 0.81 eV to 1.07 eV the crystal is hyperbolic: ε₁ is negative for one polarisation and positive for another, and in both larger in size than ε₂. The loss matters least at 0.99 eV, where ε is −14 + 8.8i along b and 15 + 9.6i at 38° from c. Its lower end is set by the positive ε₁, and just beyond it ε is 9.5 + 9.8i at 27° from a. Its upper end is set by the negative ε₁, and just beyond it ε is −8.1 + 8.4i along b."]}, "run_times": {"this_property": ["r²SCAN single point with independent-particle optics (8 atoms, 480 k-points, 240-point k-mesh for the optics, 106 bands, k·p interpolation between the k-points): 2.2 min on 4 vCPUs (Intel Xeon)."]}}